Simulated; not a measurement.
{"subject": "Diffusion of one Ir adatom on Ir(111) with a quarter monolayer of O", "series": ["Adatoms on Ir(111) with a quarter monolayer of O, in which the adatom changes", "Ir adatoms on Ir(111), with a quarter monolayer of an adsorbate, in which the adsorbate changes"], "substrate": "The cell has Ir₆₄O₄ and one adatom, in 10.84 × 10.84 Å at 60°, and is 23.4 Å high. It was cut from the fcc crystal (a = 3.834 Å in r²SCAN+rVV10), with close-packed rows along x, and its lowest 32 atoms are held. The added element's arrangement is a chosen model, p(2×2) and begun in the fcc hollows, and wasn't compared with others, such as mixed, clustered or misfitted ones. The clean slab was relaxed in each semilocal method, also from one random shake, which found nothing lower by over 0.02 eV. No other reconstruction was tried, whatever the real face does.", "method": {"r²SCAN+rVV10": "Plane-wave PAW in the DFT code, with a cutoff of 570 eV (the middle of a smooth one), 3 × 3 k-points centred on Γ, Gaussian smearing of 0.15 eV extrapolated to zero, and a dipole correction. Spin is collinear, with a free moment. Each site and saddle is converged to 0.03 eV/Å on DFT's own forces, and each saddle's DFT curvature along its path is negative or nearly zero, unless a doubt says otherwise. Forces had an SCF tolerance of 1e-6 eV an atom, which is looser than the default. Each energy had the default, and the program's search for lower electronic states.", "PBEsol": "Converged in the same way at its own lattice constant (-0.1%), with a cutoff of 510 eV. Its points began at r²SCAN+rVV10's, and it had no search of its own for other sites or paths.", "RPBE": "Converged in the same way at its own lattice constant (+1.4%), with a cutoff of 510 eV. Its points began at r²SCAN+rVV10's, and it had no search of its own for other sites or paths.", "search": "The learned potential PET-MAD-S v1.6.0, corrected to this case's 149 r²SCAN+rVV10 points, proposed the structures. From 10 unlike places it found 30 sites and traced 96 paths between sites. Exchange with the surface's atoms isn't covered. Every energy here is DFT's, but which sites a saddle joins, and the stability of each point in other directions, rest on that corrected potential.", "left_out": "The energies have no zero-point or thermal part, and no spin–orbit coupling. The cell is neutral, and the surface has no defects but those named."}, "known_errors": ["No measurement on a strained, capped, alloyed or partly covered metal was compared. Against 87 measured barriers on flat faces, mostly of metals, r²SCAN+rVV10's median error is 26% (0.08 eV), more often too high than too low, which misses our mark of 20%. Between cases that share an adatom or a substrate and differ by over 0.1 eV, it has the right order in 169 of 186 pairs, with a mean error of 47% of the mean difference. The measurements have errors too, and those of different laboratories sometimes differ severalfold. On the 67 that all three have, the median errors are 25% in r²SCAN+rVV10, 26% in PBEsol and 19% in RPBE.", "Against 26 measured adsorption energies of metal atoms, nearly all on metals, r²SCAN+rVV10's median error is 26% (0.53 eV; always guessing the measured median gives 15%), and it binds too strongly in 21. That misses our mark of 10%.", "A harder search from other starts, begun on another potential, was made for 24 random cases of this sort. It changed none of 31 barriers by over 0.03 eV, and 2 more had a value in only one of the searches. Rearranged structures are only met by chance, and it met one over 0.1 eV below the usual search's lowest in 1 of those cases. In one its lowest site was 1.6 eV (20%) higher.", "In 15 random cases on flat metals, two more layers with a finer k-mesh and more vacuum changed barriers by a mean of 0.01 eV (2% of their mean size) and at most 0.03 eV, and adsorption energies by a mean of 0.04 eV (1% or less of their mean size) and at most 0.14 eV. In 1 case the larger cell gave no barrier. In one more the two cells' lowest sites were unlike structures, 2.8 eV apart.", "In 11 random cases on flat metals, a wider cell changed barriers by a mean of 0.01 eV (3% of their mean size) and at most 0.07 eV, and adsorption energies by a mean of 0.04 eV (1% of their mean size) and at most 0.11 eV. In one more the two cells' lowest sites were unlike structures, 1.1 eV apart."], "meanings": "An adsorption energy is from the clean slab and the free atom, and is negative where the atom binds. A barrier for hopping is the highest saddle on the lowest route that was found from the adatom's lowest site to a copy of it, less that site's energy. A structure counts as rearranged, and not as a site, if an atom of the slab has left its place, or if the adatom lies over 2 Å below where it would touch the slab from above (by covalent radii). The capping O isn't counted in that height, so a site may lie between the caps or under them. At a site the O may have moved to the next hollow, but not off the slab.", "doubts": ["Some of these results are doubtful; see the notes after them."], "energies_eV": {"adsorption energy": {"r²SCAN+rVV10": -5.697, "PBEsol": -6.625, "RPBE": -5.217}, "adsorption energy in the rearranged structure": {"r²SCAN+rVV10": -6.298}}, "not_found": ["The barrier for hopping in the easiest direction isn't given in r²SCAN+rVV10, PBEsol and RPBE, as r²SCAN+rVV10's lowest route runs below the site from which it starts, by 0.12 eV on the corrected potential, so the atom may be trapped on the way. That route's top lies 1.42, 1.52 and 1.44 eV above the site."], "agreement_between_methods": ["The adsorption energy spans 1.408 eV among these 3 methods, or 24% of their mean size.", "They agree on the sign of each energy that more than one of them gives."], "sites_and_saddles_in_r²SCAN+rVV10": {"lowest site": {"nearest_neighbours_A": "2 O at 1.84, 2 Ir at 2.54", "height_over_the_clean_slab's_outermost_atom_A": 0.88, "most_displaced_atom_of_the_slab": "O, by 2.00 Å, with its neighbours 1 Ir at 1.84, 1 Ir at 1.99 Å", "adatom's_Bader_charge_e": 0.87, "adatom's_Hirshfeld_moment_muB": 0.25, "cell's_moment_muB": 0.31, "change_in_the_work_function_eV": -0.16, "atoms_around_the_adatom_A": "Ir 0.00 0.00 0.00; O 1.59 0.92 -0.09; O -1.58 -0.93 -0.10; Ir -0.65 1.23 -2.13; Ir 0.70 -1.17 -2.14; Ir -2.00 -1.22 -2.02; Ir 2.08 1.21 -2.01; Ir -3.36 1.23 -2.07; Ir 3.41 -1.19 -2.11; Ir -0.64 -3.55 -2.15"}, "saddle of the hop, whose barrier isn't given": {"energy_over_the_lowest_site_eV": 1.417, "nearest_neighbours_A": "1 O at 1.82, 1 Ir at 2.39, 1 Ir at 2.58", "height_over_the_clean_slab's_outermost_atom_A": 0.8, "most_displaced_atom_of_the_slab": "O, by 1.73 Å, with its neighbours 1 Ir at 1.82, 1 Ir at 2.01 Å", "adatom's_Bader_charge_e": 0.43, "adatom's_Hirshfeld_moment_muB": 0.65, "cell's_moment_muB": 0.8, "change_in_the_work_function_eV": -0.29, "adatom's_rough_share_of_the_motion_along_the_path": 0.86, "atoms_around_the_adatom_A": "Ir 0.00 0.00 0.00; O 0.86 1.61 0.04; Ir -0.59 -1.07 -2.05; Ir 0.84 1.44 -1.97; Ir 2.17 -0.97 -1.92; Ir -1.92 1.32 -2.03; O 2.15 -2.64 -0.75; Ir -3.30 -0.97 -1.99; Ir 0.76 -3.43 -1.98"}, "other site 1": {"energy_over_the_lowest_site_eV": 0.415, "nearest_neighbours_A": "1 O at 1.81, 1 Ir at 2.42, 1 Ir at 2.43, 1 Ir at 2.63", "height_over_the_clean_slab's_outermost_atom_A": 0.62, "most_displaced_atom_of_the_slab": "O, by 1.79 Å, with its neighbours 1 Ir at 1.81, 1 Ir at 2.08 Å", "adatom's_Bader_charge_e": 0.4, "adatom's_Hirshfeld_moment_muB": 0.0, "change_in_the_work_function_eV": -0.21, "atoms_around_the_adatom_A": "Ir 0.00 0.00 0.00; O 1.55 -0.88 0.31; Ir 0.24 1.58 -1.83; Ir -1.25 -1.00 -1.83; Ir 1.68 -0.97 -1.77; Ir -2.45 1.42 -1.85; Ir 0.22 -3.26 -1.88; Ir 2.93 1.44 -1.88"}, "other site 2": {"energy_over_the_lowest_site_eV": 0.437, "nearest_neighbours_A": "2 O at 1.79, 1 Ir at 2.49, 2 Ir at 2.60", "height_over_the_clean_slab's_outermost_atom_A": 0.77, "most_displaced_atom_of_the_slab": "O, by 1.48 Å, with its neighbours 1 Ir at 1.79, 1 Ir at 2.13 Å", "adatom's_Bader_charge_e": 0.91, "adatom's_Hirshfeld_moment_muB": 0.0, "change_in_the_work_function_eV": -0.04, "atoms_around_the_adatom_A": "Ir 0.00 0.00 0.00; O -1.35 -1.17 0.15; O 0.33 1.75 0.15; Ir 1.33 -0.77 -1.96; Ir -1.50 -0.85 -1.95; Ir -0.02 1.73 -1.95; Ir -2.77 1.60 -1.97; Ir -0.04 -3.16 -2.05; Ir 2.72 1.62 -2.05"}, "other site 3": {"energy_over_the_lowest_site_eV": 0.74, "nearest_neighbours_A": "3 O at 1.80, 3 Ir at 2.76", "height_over_the_clean_slab's_outermost_atom_A": 1.04, "most_displaced_atom_of_the_slab": "O, by 1.62 Å, with its neighbours 1 Ir at 1.80, 1 Ir at 2.08 Å", "adatom's_Bader_charge_e": 1.38, "adatom's_Hirshfeld_moment_muB": 0.0, "change_in_the_work_function_eV": 0.05, "atoms_around_the_adatom_A": "Ir 0.00 0.00 0.00; O 0.00 -1.80 -0.12; O -1.55 0.90 -0.12; O 1.56 0.90 -0.12; Ir 0.00 -1.67 -2.19; Ir -1.44 0.84 -2.19; Ir 1.45 0.84 -2.20; Ir -2.70 -1.56 -2.31; Ir 2.71 -1.56 -2.31; Ir 0.00 3.12 -2.31"}, "rearranged structure": {"energy_over_the_lowest_site_eV": -0.6, "nearest_neighbours_A": "1 O at 1.69, 3 Ir at 2.46", "height_over_the_clean_slab's_outermost_atom_A": 0.62, "most_displaced_atom_of_the_slab": "O, by 2.76 Å, with its neighbours 1 Ir at 1.69 Å", "adatom's_Bader_charge_e": 0.62, "adatom's_Hirshfeld_moment_muB": 0.0, "change_in_the_work_function_eV": 0.4, "atoms_around_the_adatom_A": "Ir 0.00 0.00 0.00; O 0.02 -0.01 1.69; Ir -1.42 0.82 -1.83; Ir -0.03 -1.65 -1.83; Ir 1.41 0.85 -1.83; Ir 2.72 -1.57 -1.89; Ir 0.00 3.18 -1.83; Ir -2.75 -1.59 -1.83; Ir -0.04 0.02 -4.06"}}, "clean_surface": {"work_function_eV": {"r²SCAN+rVV10": 5.73, "PBEsol": 5.71, "RPBE": 5.51}, "top_layer's_d_band_centre_from_the_Fermi_level_eV": {"r²SCAN+rVV10": {"Ir": -2.46}}}, "free_atom": {"moment_muB": {"r²SCAN+rVV10": 3.0, "PBEsol": 3.0, "RPBE": 3.0}}, "notes_on_the_results": {"doubts": ["r²SCAN+rVV10 converged on a lower minimum than the one given, which the search's last paths don't include, so it may have missed a lower site.", "The search met a structure in which the atom has gone beneath the surface, or displaced or reacted with its atoms, and which is 0.60 eV lower in r²SCAN+rVV10. So any barriers are those of a metastable adatom, and the barrier to that structure, which wasn't calculated, may be lower.", "In r²SCAN+rVV10 a path between sites that is lower than the hop leads down into a rearranged structure, on the corrected potential. It wasn't counted as a hop, so the atom may well sink or react before it hops, and no rates are given."]}, "run_times": ["r²SCAN+rVV10 relaxation of a bulk metal in the DFT code (1 atoms): 12 s on 8 vCPUs (AMD EPYC).", "r²SCAN+rVV10 relaxation of a clean slab (68 atoms): 649 s on 16 vCPUs (AMD EPYC).", "search for sites and paths on the learned potential PET-MAD-S v1.6.0 (69 atoms): 165 s on 8 vCPUs (Intel Xeon).", "r²SCAN+rVV10 single points that steer the search in the DFT code, 30 runs (69 atoms): 208 to 1,447 s each on 16 vCPUs (AMD EPYC, AMD EPYC 9755, Intel Xeon, Intel Xeon 6975P-C, Intel Xeon Platinum 8488C).", "search for sites and paths on the learned potential PET-MAD-S v1.6.0, corrected to the DFT points so far (69 atoms): 1,498 s on 8 vCPUs (AMD EPYC).", "search for sites and paths on the learned potential PET-MAD-S v1.6.0, corrected to the DFT points so far, 13 runs (69 atoms): 2,090 to 12,961 s each on 16 vCPUs (AMD EPYC, Intel Xeon).", "r²SCAN+rVV10 points that settle a minimum, and its search for lower states, in the DFT code, 9 runs (69 atoms): 1,856 to 4,971 s each on 16 vCPUs (AMD EPYC, AMD EPYC 9755, Intel Xeon, Intel Xeon 6975P-C).", "r²SCAN+rVV10 points that settle a saddle, and its search for lower states, in the DFT code, 11 runs (69 atoms): 408 to 9,462 s each on 16 vCPUs (AMD EPYC, Intel Xeon).", "r²SCAN+rVV10 single point of a clean slab, with the search for lower states, in the DFT code (68 atoms): 1,748 s on 16 vCPUs (Intel Xeon).", "r²SCAN+rVV10 states of a free atom in the DFT code (1 atoms): 242 s on 8 vCPUs (AMD EPYC).", "r²SCAN+rVV10 single points for the adatom's vibrations in the DFT code, 2 runs (69 atoms): 1,181 to 1,612 s each on 16 vCPUs (AMD EPYC 9755).", "PBEsol relaxation of a bulk metal in the DFT code (1 atoms): 8 s on 8 vCPUs (AMD EPYC).", "PBEsol relaxation of a clean slab, 2 runs (68 atoms): 68 to 329 s each on 16 vCPUs (AMD EPYC, Intel Xeon).", "PBEsol single point of a clean slab, with the search for lower states, in the DFT code (68 atoms): 764 s on 16 vCPUs (Intel Xeon).", "PBEsol states of a free atom in the DFT code (1 atoms): 33 s on 8 vCPUs (AMD EPYC).", "PBEsol points that settle a saddle, and its search for lower states, in the DFT code (69 atoms): 880 s on 16 vCPUs (Intel Xeon 6975P-C).", "PBEsol points that settle a minimum, and its search for lower states, in the DFT code (69 atoms): 1,003 s on 16 vCPUs (Intel Xeon Platinum 8375C).", "RPBE relaxation of a bulk metal in the DFT code (1 atoms): 9 s on 8 vCPUs (AMD EPYC).", "RPBE relaxation of a clean slab, 2 runs (68 atoms): 43 to 528 s each on 16 vCPUs (Intel Xeon, Intel Xeon 6975P-C).", "RPBE single point of a clean slab, with the search for lower states, in the DFT code (68 atoms): 287 s on 16 vCPUs (AMD EPYC).", "RPBE states of a free atom in the DFT code (1 atoms): 68 s on 8 vCPUs (AMD EPYC).", "RPBE points that settle a saddle, and its search for lower states, in the DFT code (69 atoms): 971 s on 16 vCPUs (AMD EPYC 9755).", "RPBE points that settle a minimum, and its search for lower states, in the DFT code (69 atoms): 658 s on 16 vCPUs (Intel Xeon 6975P-C)."]}